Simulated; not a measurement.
{"series": "On InF₃(01-12), one In atom takes one acac after another", "what_changes": "their number", "about": "These values are gathered from the members' own records, and the series may have further members that aren't given here. A pair of members is compared in the methods that have both. The methods disagree on it if two put it in opposite orders, each by more than any stated margin, and it's otherwise too close to tell if one is within that margin. Signs are counted likewise. A percentage is null where the mean size is within the margin. Agreement between methods doesn't show that they're right.", "quantities": [{"quantity": "the energy to take up the last ligand from its acid, in eV", "methods_and_checks": ["A model of a step in thermal atomic layer etching. Materials and reagents are varied systematically, so this pair needn't be a known or workable etch. Each value is the energy of its equation's right side less the left, so a large positive one is a very unfavourable step. What isn't in square brackets is a gas. Each gas is the one written molecule, though some would condense or form dimers, as those of Al and Ga do strongly. Plane-wave PAW DFT, with no zero-point terms. Learned potentials proposed the structures, r²SCAN+rVV10 converged them, and any other method is a single point on those. RPBE has no dispersion term, so can put a state that dispersion binds, as it does a large adsorbed molecule, far too high. This sort missed our check against the temperatures at which chlorosilanes and TiCl₄ begin to etch fluoride powders, which tests only an order. Over 17 cases, the energy of an atom's whole removal from one flat face in r²SCAN+rVV10 put 28 of 38 like pairs (74%) in the measured order, where the mark was 75% and chance gives 50%. Those cases rest on seven slabs, and no other ligand or sort of surface was tested. With two or more ligands on the atom, one search alone can miss a far lower form. "], "members": [{"member": "1", "note": "[surface] + Hacac → [In with 1 acac] + HF. acac is acetylacetonate.", "r²SCAN+rVV10": -0.41, "HSE06-D3(BJ)": -0.41, "rev-vdW-DF2": -0.32, "RPBE": 0.37, "ωB97M-V": -0.48}, {"member": "2", "note": "[In with 1 acac] + Hacac → [In with 2 acac] + HF. With 2 acac, 1 of the surface's own F has gone to a new site, and that state's energy includes this, on which the methods can differ much. acac is acetylacetonate. By a learned potential, the surface with 2 acac on its In atom and 2 F fewer is metastable by about 0.6 eV. Its own record lists a doubt.", "r²SCAN+rVV10": 0.08, "HSE06-D3(BJ)": 0.06, "rev-vdW-DF2": 0.14, "RPBE": 1.22, "ωB97M-V": -0.02}, {"member": "3", "note": "[In with 2 acac] + Hacac → [In with 3 acac] + HF. With 2 acac, 1 of the surface's own F has gone to a new site, and that state's energy includes this, on which the methods can differ much. With 3 acac, 2 of the surface's own F have gone to new sites, and that state's energy includes this, on which the methods can differ much. acac is acetylacetonate. By a learned potential, the surface with 3 acac on its In atom and 3 F fewer is metastable by about 0.8 eV. Its own record lists a doubt.", "r²SCAN+rVV10": 0.65, "HSE06-D3(BJ)": 0.61, "rev-vdW-DF2": 0.59, "RPBE": 1.23, "ωB97M-V": 0.48}], "agreement": {"margin": 0.03, "all methods but RPBE": {"on_each_member's_sign": {"agree": 2, "disagree": 0, "too_close_to_tell": 1}, "on_each_pair's_order": {"agree": 3, "disagree": 0}}, "all methods": {"on_each_member's_sign": {"agree": 1, "disagree": 1, "too_close_to_tell": 1}, "on_each_pair's_order": {"agree": 2, "disagree": 0, "too_close_to_tell": 1}}, "HSE06-D3(BJ) against r²SCAN+rVV10": {"on_each_member's_sign": {"agree": 3, "disagree": 0}, "on_each_pair's_order": {"agree": 3, "disagree": 0}, "mean_difference": -0.02, "mean_absolute_difference_as_percent_of_the_mean_size": 5.3, "mean_absolute_difference_in_changes_between_members_as_percent_of_their_mean_size": 3.8}, "rev-vdW-DF2 against r²SCAN+rVV10": {"on_each_member's_sign": {"agree": 3, "disagree": 0}, "on_each_pair's_order": {"agree": 3, "disagree": 0}, "mean_difference": 0.03, "mean_absolute_difference_as_percent_of_the_mean_size": 18.4, "mean_absolute_difference_in_changes_between_members_as_percent_of_their_mean_size": 14.2}, "ωB97M-V against r²SCAN+rVV10": {"on_each_member's_sign": {"agree": 2, "disagree": 0, "too_close_to_tell": 1}, "on_each_pair's_order": {"agree": 3, "disagree": 0}, "mean_difference": -0.113, "mean_absolute_difference_as_percent_of_the_mean_size": 29.8, "mean_absolute_difference_in_changes_between_members_as_percent_of_their_mean_size": 9.4}, "RPBE against r²SCAN+rVV10": {"on_each_member's_sign": {"agree": 2, "disagree": 1}, "on_each_pair's_order": {"agree": 2, "disagree": 0, "too_close_to_tell": 1}, "mean_difference": 0.833, "mean_absolute_difference_as_percent_of_the_mean_size": 219.3, "mean_absolute_difference_in_changes_between_members_as_percent_of_their_mean_size": 52.8}}}, {"quantity": "the energy for the atom to leave with its ligands, in eV", "methods_and_checks": ["A model of a step in thermal atomic layer etching. Materials and reagents are varied systematically, so this pair needn't be a known or workable etch. Each value is the energy of its equation's right side less the left, so a large positive one is a very unfavourable step. What isn't in square brackets is a gas. Each gas is the one written molecule, though some would condense or form dimers, as those of Al and Ga do strongly. Plane-wave PAW DFT, with no zero-point terms. Learned potentials proposed the structures, r²SCAN+rVV10 converged them, and any other method is a single point on those. RPBE has no dispersion term, so can put a state that dispersion binds, as it does a large adsorbed molecule, far too high. This sort missed our check against the temperatures at which chlorosilanes and TiCl₄ begin to etch fluoride powders, which tests only an order. Over 17 cases, the energy of an atom's whole removal from one flat face in r²SCAN+rVV10 put 28 of 38 like pairs (74%) in the measured order, where the mark was 75% and chance gives 50%. Those cases rest on seven slabs, and no other ligand or sort of surface was tested. With two or more ligands on the atom, one search alone can miss a far lower form. "], "members": [{"member": "1", "note": "[In with 1 acac] → [vacancy] + InF₂(acac).", "r²SCAN+rVV10": 4.32, "HSE06-D3(BJ)": 3.87, "rev-vdW-DF2": 3.37, "RPBE": 1.5, "ωB97M-V": 4.16}, {"member": "2", "note": "[In with 2 acac] → [vacancy] + InF(acac)₂. With 2 acac, 1 of the surface's own F has gone to a new site, and that state's energy includes this, on which the methods can differ much. By a learned potential, the surface with 2 acac on its In atom and 2 F fewer is metastable by about 0.6 eV. Its own record lists a doubt.", "r²SCAN+rVV10": 3.84, "HSE06-D3(BJ)": 3.46, "rev-vdW-DF2": 2.98, "RPBE": 0.21, "ωB97M-V": 3.75}, {"member": "3", "note": "[In with 3 acac] → [vacancy] + In(acac)₃. With 3 acac, 2 of the surface's own F have gone to new sites, and that state's energy includes this, on which the methods can differ much. By a learned potential, the surface with 3 acac on its In atom and 3 F fewer is metastable by about 0.8 eV. Its own record lists a doubt.", "r²SCAN+rVV10": 2.85, "HSE06-D3(BJ)": 2.54, "rev-vdW-DF2": 2.17, "RPBE": -0.99, "ωB97M-V": 2.89}], "agreement": {"margin": 0.03, "all methods but RPBE": {"on_each_member's_sign": {"agree": 3, "disagree": 0}, "on_each_pair's_order": {"agree": 3, "disagree": 0}}, "all methods": {"on_each_member's_sign": {"agree": 2, "disagree": 1}, "on_each_pair's_order": {"agree": 3, "disagree": 0}}, "HSE06-D3(BJ) against r²SCAN+rVV10": {"on_each_member's_sign": {"agree": 3, "disagree": 0}, "on_each_pair's_order": {"agree": 3, "disagree": 0}, "mean_difference": -0.38, "mean_absolute_difference_as_percent_of_the_mean_size": 10.4, "mean_absolute_difference_in_changes_between_members_as_percent_of_their_mean_size": 9.5}, "rev-vdW-DF2 against r²SCAN+rVV10": {"on_each_member's_sign": {"agree": 3, "disagree": 0}, "on_each_pair's_order": {"agree": 3, "disagree": 0}, "mean_difference": -0.83, "mean_absolute_difference_as_percent_of_the_mean_size": 22.6, "mean_absolute_difference_in_changes_between_members_as_percent_of_their_mean_size": 18.4}, "ωB97M-V against r²SCAN+rVV10": {"on_each_member's_sign": {"agree": 3, "disagree": 0}, "on_each_pair's_order": {"agree": 3, "disagree": 0}, "mean_difference": -0.07, "mean_absolute_difference_as_percent_of_the_mean_size": 2.6, "mean_absolute_difference_in_changes_between_members_as_percent_of_their_mean_size": 13.6}, "RPBE against r²SCAN+rVV10": {"on_each_member's_sign": {"agree": 2, "disagree": 1}, "on_each_pair's_order": {"agree": 3, "disagree": 0}, "mean_difference": -3.43, "mean_absolute_difference_as_percent_of_the_mean_size": 93.5, "mean_absolute_difference_in_changes_between_members_as_percent_of_their_mean_size": 69.4}}}, {"quantity": "the energy of the whole removal from this site, in eV", "methods_and_checks": ["A model of a step in thermal atomic layer etching. Materials and reagents are varied systematically, so this pair needn't be a known or workable etch. Each value is the energy of its equation's right side less the left, so a large positive one is a very unfavourable step. What isn't in square brackets is a gas. Each gas is the one written molecule, though some would condense or form dimers, as those of Al and Ga do strongly. Plane-wave PAW DFT, with no zero-point terms. Learned potentials proposed the structures, r²SCAN+rVV10 converged them, and any other method is a single point on those. RPBE has no dispersion term, so can put a state that dispersion binds, as it does a large adsorbed molecule, far too high. This sort missed our check against the temperatures at which chlorosilanes and TiCl₄ begin to etch fluoride powders, which tests only an order. Over 17 cases, the energy of an atom's whole removal from one flat face in r²SCAN+rVV10 put 28 of 38 like pairs (74%) in the measured order, where the mark was 75% and chance gives 50%. Those cases rest on seven slabs, and no other ligand or sort of surface was tested. With two or more ligands on the atom, one search alone can miss a far lower form. "], "members": [{"member": "1", "note": "[surface] + Hacac → [vacancy] + InF₂(acac) + HF.", "r²SCAN+rVV10": 3.9, "HSE06-D3(BJ)": 3.46, "rev-vdW-DF2": 3.06, "RPBE": 1.87, "ωB97M-V": 3.68}, {"member": "2", "note": "[surface] + 2 Hacac → [vacancy] + InF(acac)₂ + 2 HF. Its own record lists a doubt.", "r²SCAN+rVV10": 3.51, "HSE06-D3(BJ)": 3.11, "rev-vdW-DF2": 2.8, "RPBE": 1.8, "ωB97M-V": 3.25}, {"member": "3", "note": "[surface] + 3 Hacac → [vacancy] + In(acac)₃ + 3 HF. Its own record lists a doubt.", "r²SCAN+rVV10": 3.17, "HSE06-D3(BJ)": 2.8, "rev-vdW-DF2": 2.58, "RPBE": 1.84, "ωB97M-V": 2.87}], "agreement": {"margin": 0.03, "all methods but RPBE": {"on_each_member's_sign": {"agree": 3, "disagree": 0}, "on_each_pair's_order": {"agree": 3, "disagree": 0}}, "all methods": {"on_each_member's_sign": {"agree": 3, "disagree": 0}, "on_each_pair's_order": {"agree": 1, "disagree": 1, "too_close_to_tell": 1}}, "HSE06-D3(BJ) against r²SCAN+rVV10": {"on_each_member's_sign": {"agree": 3, "disagree": 0}, "on_each_pair's_order": {"agree": 3, "disagree": 0}, "mean_difference": -0.403, "mean_absolute_difference_as_percent_of_the_mean_size": 11.4, "mean_absolute_difference_in_changes_between_members_as_percent_of_their_mean_size": 9.6}, "rev-vdW-DF2 against r²SCAN+rVV10": {"on_each_member's_sign": {"agree": 3, "disagree": 0}, "on_each_pair's_order": {"agree": 3, "disagree": 0}, "mean_difference": -0.713, "mean_absolute_difference_as_percent_of_the_mean_size": 20.2, "mean_absolute_difference_in_changes_between_members_as_percent_of_their_mean_size": 34.2}, "ωB97M-V against r²SCAN+rVV10": {"on_each_member's_sign": {"agree": 3, "disagree": 0}, "on_each_pair's_order": {"agree": 3, "disagree": 0}, "mean_difference": -0.26, "mean_absolute_difference_as_percent_of_the_mean_size": 7.4, "mean_absolute_difference_in_changes_between_members_as_percent_of_their_mean_size": 11.0}, "RPBE against r²SCAN+rVV10": {"on_each_member's_sign": {"agree": 3, "disagree": 0}, "on_each_pair's_order": {"agree": 1, "disagree": 1, "too_close_to_tell": 1}, "mean_difference": -1.69, "mean_absolute_difference_as_percent_of_the_mean_size": 47.9, "mean_absolute_difference_in_changes_between_members_as_percent_of_their_mean_size": 95.9}}}, {"quantity": "the energy of the whole removal from the bulk crystal, in eV", "methods_and_checks": ["A model of a step in thermal atomic layer etching. Materials and reagents are varied systematically, so this pair needn't be a known or workable etch. Each value is the energy of its equation's right side less the left, so a large positive one is a very unfavourable step. What isn't in square brackets is a gas. Each gas is the one written molecule, though some would condense or form dimers, as those of Al and Ga do strongly. Plane-wave PAW DFT, with no zero-point terms. Learned potentials proposed the structures, r²SCAN+rVV10 converged them, and any other method is a single point on those. RPBE has no dispersion term, so can put a state that dispersion binds, as it does a large adsorbed molecule, far too high. This sort missed our check against the temperatures at which chlorosilanes and TiCl₄ begin to etch fluoride powders, which tests only an order. Over 17 cases, the energy of an atom's whole removal from one flat face in r²SCAN+rVV10 put 28 of 38 like pairs (74%) in the measured order, where the mark was 75% and chance gives 50%. Those cases rest on seven slabs, and no other ligand or sort of surface was tested. With two or more ligands on the atom, one search alone can miss a far lower form. "], "members": [{"member": "1", "note": "[In's share of the crystal] + Hacac → InF₂(acac) + HF.", "r²SCAN+rVV10": 2.72, "HSE06-D3(BJ)": 2.38, "rev-vdW-DF2": 2.15, "RPBE": 1.32, "ωB97M-V": 2.51}, {"member": "2", "note": "[In's share of the crystal] + 2 Hacac → InF(acac)₂ + 2 HF. Its own record lists a doubt.", "r²SCAN+rVV10": 2.32, "HSE06-D3(BJ)": 2.03, "rev-vdW-DF2": 1.89, "RPBE": 1.26, "ωB97M-V": 2.08}, {"member": "3", "note": "[In's share of the crystal] + 3 Hacac → In(acac)₃ + 3 HF. Its own record lists a doubt.", "r²SCAN+rVV10": 1.98, "HSE06-D3(BJ)": 1.72, "rev-vdW-DF2": 1.67, "RPBE": 1.3, "ωB97M-V": 1.7}], "agreement": {"margin": 0.03, "all methods but RPBE": {"on_each_member's_sign": {"agree": 3, "disagree": 0}, "on_each_pair's_order": {"agree": 3, "disagree": 0}}, "all methods": {"on_each_member's_sign": {"agree": 3, "disagree": 0}, "on_each_pair's_order": {"agree": 1, "disagree": 1, "too_close_to_tell": 1}}, "HSE06-D3(BJ) against r²SCAN+rVV10": {"on_each_member's_sign": {"agree": 3, "disagree": 0}, "on_each_pair's_order": {"agree": 3, "disagree": 0}, "mean_difference": -0.297, "mean_absolute_difference_as_percent_of_the_mean_size": 12.7, "mean_absolute_difference_in_changes_between_members_as_percent_of_their_mean_size": 10.8}, "rev-vdW-DF2 against r²SCAN+rVV10": {"on_each_member's_sign": {"agree": 3, "disagree": 0}, "on_each_pair's_order": {"agree": 3, "disagree": 0}, "mean_difference": -0.437, "mean_absolute_difference_as_percent_of_the_mean_size": 18.7, "mean_absolute_difference_in_changes_between_members_as_percent_of_their_mean_size": 35.1}, "ωB97M-V against r²SCAN+rVV10": {"on_each_member's_sign": {"agree": 3, "disagree": 0}, "on_each_pair's_order": {"agree": 3, "disagree": 0}, "mean_difference": -0.243, "mean_absolute_difference_as_percent_of_the_mean_size": 10.4, "mean_absolute_difference_in_changes_between_members_as_percent_of_their_mean_size": 9.5}, "RPBE against r²SCAN+rVV10": {"on_each_member's_sign": {"agree": 3, "disagree": 0}, "on_each_pair's_order": {"agree": 1, "disagree": 1, "too_close_to_tell": 1}, "mean_difference": -1.05, "mean_absolute_difference_as_percent_of_the_mean_size": 44.7, "mean_absolute_difference_in_changes_between_members_as_percent_of_their_mean_size": 97.3}}}, {"quantity": "the energy to take up the last ligand from another reagent, in eV", "methods_and_checks": ["A model of a step in thermal atomic layer etching. Materials and reagents are varied systematically, so this pair needn't be a known or workable etch. Each value is the energy of its equation's right side less the left, so a large positive one is a very unfavourable step. What isn't in square brackets is a gas. Each gas is the one written molecule, though some would condense or form dimers, as those of Al and Ga do strongly. Plane-wave PAW DFT, with no zero-point terms. Learned potentials proposed the structures, r²SCAN+rVV10 converged them, and any other method is a single point on those. RPBE has no dispersion term, so can put a state that dispersion binds, as it does a large adsorbed molecule, far too high. This sort missed our check against the temperatures at which chlorosilanes and TiCl₄ begin to etch fluoride powders, which tests only an order. Over 17 cases, the energy of an atom's whole removal from one flat face in r²SCAN+rVV10 put 28 of 38 like pairs (74%) in the measured order, where the mark was 75% and chance gives 50%. Those cases rest on seven slabs, and no other ligand or sort of surface was tested. With two or more ligands on the atom, one search alone can miss a far lower form. "], "members": [{"member": "1", "note": "[surface] + Sn(acac)₂ → [In with 1 acac] + SnF(acac).", "r²SCAN+rVV10": -0.64, "HSE06-D3(BJ)": -0.64, "rev-vdW-DF2": -0.58, "RPBE": -0.2, "ωB97M-V": -0.63}, {"member": "2", "note": "[In with 1 acac] + Sn(acac)₂ → [In with 2 acac] + SnF(acac). With 2 acac, 1 of the surface's own F has gone to a new site, and that state's energy includes this, on which the methods can differ much. By a learned potential, the surface with 2 acac on its In atom and 2 F fewer is metastable by about 0.6 eV. Its own record lists a doubt.", "r²SCAN+rVV10": -0.14, "HSE06-D3(BJ)": -0.17, "rev-vdW-DF2": -0.13, "RPBE": 0.66, "ωB97M-V": -0.16}, {"member": "3", "note": "[In with 2 acac] + Sn(acac)₂ → [In with 3 acac] + SnF(acac). With 2 acac, 1 of the surface's own F has gone to a new site, and that state's energy includes this, on which the methods can differ much. With 3 acac, 2 of the surface's own F have gone to new sites, and that state's energy includes this, on which the methods can differ much. By a learned potential, the surface with 3 acac on its In atom and 3 F fewer is metastable by about 0.8 eV. Its own record lists a doubt.", "r²SCAN+rVV10": 0.42, "HSE06-D3(BJ)": 0.38, "rev-vdW-DF2": 0.32, "RPBE": 0.67, "ωB97M-V": 0.33}], "agreement": {"margin": 0.03, "all methods but RPBE": {"on_each_member's_sign": {"agree": 3, "disagree": 0}, "on_each_pair's_order": {"agree": 3, "disagree": 0}}, "all methods": {"on_each_member's_sign": {"agree": 2, "disagree": 1}, "on_each_pair's_order": {"agree": 2, "disagree": 0, "too_close_to_tell": 1}}, "HSE06-D3(BJ) against r²SCAN+rVV10": {"on_each_member's_sign": {"agree": 3, "disagree": 0}, "on_each_pair's_order": {"agree": 3, "disagree": 0}, "mean_difference": -0.0233, "mean_absolute_difference_as_percent_of_the_mean_size": 5.8, "mean_absolute_difference_in_changes_between_members_as_percent_of_their_mean_size": 3.8}, "rev-vdW-DF2 against r²SCAN+rVV10": {"on_each_member's_sign": {"agree": 3, "disagree": 0}, "on_each_pair's_order": {"agree": 3, "disagree": 0}, "mean_difference": -0.01, "mean_absolute_difference_as_percent_of_the_mean_size": 14.2, "mean_absolute_difference_in_changes_between_members_as_percent_of_their_mean_size": 15.1}, "ωB97M-V against r²SCAN+rVV10": {"on_each_member's_sign": {"agree": 3, "disagree": 0}, "on_each_pair's_order": {"agree": 3, "disagree": 0}, "mean_difference": -0.0333, "mean_absolute_difference_as_percent_of_the_mean_size": 10.0, "mean_absolute_difference_in_changes_between_members_as_percent_of_their_mean_size": 9.4}, "RPBE against r²SCAN+rVV10": {"on_each_member's_sign": {"agree": 2, "disagree": 1}, "on_each_pair's_order": {"agree": 2, "disagree": 0, "too_close_to_tell": 1}, "mean_difference": 0.497, "mean_absolute_difference_as_percent_of_the_mean_size": 124.2, "mean_absolute_difference_in_changes_between_members_as_percent_of_their_mean_size": 51.9}}}, {"quantity": "the energy of the whole removal from this site by that reagent, in eV", "methods_and_checks": ["A model of a step in thermal atomic layer etching. Materials and reagents are varied systematically, so this pair needn't be a known or workable etch. Each value is the energy of its equation's right side less the left, so a large positive one is a very unfavourable step. What isn't in square brackets is a gas. Each gas is the one written molecule, though some would condense or form dimers, as those of Al and Ga do strongly. Plane-wave PAW DFT, with no zero-point terms. Learned potentials proposed the structures, r²SCAN+rVV10 converged them, and any other method is a single point on those. RPBE has no dispersion term, so can put a state that dispersion binds, as it does a large adsorbed molecule, far too high. This sort missed our check against the temperatures at which chlorosilanes and TiCl₄ begin to etch fluoride powders, which tests only an order. Over 17 cases, the energy of an atom's whole removal from one flat face in r²SCAN+rVV10 put 28 of 38 like pairs (74%) in the measured order, where the mark was 75% and chance gives 50%. Those cases rest on seven slabs, and no other ligand or sort of surface was tested. With two or more ligands on the atom, one search alone can miss a far lower form. "], "members": [{"member": "1", "note": "[surface] + Sn(acac)₂ → [vacancy] + InF₂(acac) + SnF(acac).", "r²SCAN+rVV10": 3.68, "HSE06-D3(BJ)": 3.23, "rev-vdW-DF2": 2.79, "RPBE": 1.3, "ωB97M-V": 3.53}, {"member": "2", "note": "[surface] + 2 Sn(acac)₂ → [vacancy] + InF(acac)₂ + 2 SnF(acac). Its own record lists a doubt.", "r²SCAN+rVV10": 3.05, "HSE06-D3(BJ)": 2.65, "rev-vdW-DF2": 2.27, "RPBE": 0.67, "ωB97M-V": 2.96}, {"member": "3", "note": "[surface] + 3 Sn(acac)₂ → [vacancy] + In(acac)₃ + 3 SnF(acac). Its own record lists a doubt.", "r²SCAN+rVV10": 2.48, "HSE06-D3(BJ)": 2.11, "rev-vdW-DF2": 1.79, "RPBE": 0.14, "ωB97M-V": 2.43}], "agreement": {"margin": 0.03, "all methods but RPBE": {"on_each_member's_sign": {"agree": 3, "disagree": 0}, "on_each_pair's_order": {"agree": 3, "disagree": 0}}, "all methods": {"on_each_member's_sign": {"agree": 3, "disagree": 0}, "on_each_pair's_order": {"agree": 3, "disagree": 0}}, "HSE06-D3(BJ) against r²SCAN+rVV10": {"on_each_member's_sign": {"agree": 3, "disagree": 0}, "on_each_pair's_order": {"agree": 3, "disagree": 0}, "mean_difference": -0.407, "mean_absolute_difference_as_percent_of_the_mean_size": 13.2, "mean_absolute_difference_in_changes_between_members_as_percent_of_their_mean_size": 6.7}, "rev-vdW-DF2 against r²SCAN+rVV10": {"on_each_member's_sign": {"agree": 3, "disagree": 0}, "on_each_pair's_order": {"agree": 3, "disagree": 0}, "mean_difference": -0.787, "mean_absolute_difference_as_percent_of_the_mean_size": 25.6, "mean_absolute_difference_in_changes_between_members_as_percent_of_their_mean_size": 16.7}, "ωB97M-V against r²SCAN+rVV10": {"on_each_member's_sign": {"agree": 3, "disagree": 0}, "on_each_pair's_order": {"agree": 3, "disagree": 0}, "mean_difference": -0.0967, "mean_absolute_difference_as_percent_of_the_mean_size": 3.1, "mean_absolute_difference_in_changes_between_members_as_percent_of_their_mean_size": 8.3}, "RPBE against r²SCAN+rVV10": {"on_each_member's_sign": {"agree": 3, "disagree": 0}, "on_each_pair's_order": {"agree": 3, "disagree": 0}, "mean_difference": -2.37, "mean_absolute_difference_as_percent_of_the_mean_size": 77.1, "mean_absolute_difference_in_changes_between_members_as_percent_of_their_mean_size": 3.3}}}]}